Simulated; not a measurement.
{"formula": "MgMnRh2", "space_group": "P4/mmm", "property": "altermagnetism and spin splitting", "method": {"name": "r²SCAN", "program": "dft", "known_error": "Its classing of a given order agreed with a second analysis for all 137 antiferromagnets in our tests, so it is as sure as the calculated order and structure."}, "notes": ["In the calculated order, spins are opposed in half of the Mn–Mn pairs at 3.05 Å and in half at 4.31 Å. The real crystal's pattern can be another.", "The remaining notes are on the crystal's structure and ground state.", "r²SCAN can give a metal moments that are too large, or that the real one lacks, and can choose the wrong order."], "structure": {"cell": {"a": 4.311, "c": 3.054}, "sites": [["Mg", "1a", 0, 0, 0], ["Mn", "1c", 0.5, 0.5, 0], ["Rh", "2e", 0, 0.5, 0.5]], "relaxed_in": "r²SCAN", "starting_structure": "a calculated one from the Open Quantum Materials Database"}, "values": {"is_altermagnet": false, "largest_spin_moment_within_a_sphere_μB": 3.84}, "ground_state": {"method": "r²SCAN", "program": "dft", "energy_above_hull_meV_per_atom": 0, "magnetic_order": "antiferromagnetic"}, "notes_on_the_results": {"notes": ["It isn't an altermagnet, since a translation takes one spin's atoms to the other's, which makes the two spins' bands the same at every k-point. None of the orders that were searched is one."]}}